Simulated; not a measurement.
{"formula": "AgBiSbS4", "space_group": "Imma", "property": "orbital make-up of the electronic states", "method": {"name": "r²SCAN+rVV10, with Löwdin's projections of the states", "program": "our DFT code", "known_error": "In our tests on 61 crystals, our DFT code and VASP agreed within 0.05 eV on a centre and 1 point on a share nine times in ten, but another choice of orbitals often changes a share by 10 to 60% of itself, and typically moves a centre by 0.1 eV, or by 0.3 for an early metal's d and 0.7 for a metal's p."}, "notes": ["Our DFT code projects the states on free atoms' orbitals, made orthogonal by Löwdin's method, and our own script averages over energy, so counts and shares are approximate.", "A shell's centre is the mean energy of the middle 80% of its filled states, over all its element's atoms, and its marks are the means around their 10% and 90% points. Its count includes its share of the bonds, so a formally empty shell has one too.", "Energies are from the Fermi level, and states are counted down to −12 eV, or −17 for Bi 6s, Bi 6p, Sb 5s, Sb 5p and S 3p. A shell may have gaps between its marks, so its centre is a mean and needn't be a level. Weight in a distant band can pull a mark far out, and the centre too.", "Densities of states are of both spins, and are converged to about 5%, except beside narrow peaks and in dips. Those at the Fermi level are averaged over about 0.1 eV, so beside a steep edge they take in its tail.", "The rest of the states lies in shells that aren't named, such as most elements' outer s, or in no orbital, as between the atoms. Most metals' empty p shells aren't projected on, so their neighbours' counts and shares take in part of that weight.", "These states are calculated without spin–orbit coupling, which would split Bi 6p and Sb 5p."], "values": {"filled_shells": {"Ag 4d": {"electrons_per_atom": 9.8, "centre_eV": -3.7, "lower_mark_eV": -4.9, "upper_mark_eV": -1.7}, "Bi 6s": {"electrons_per_atom": 2.0, "centre_eV": -10.16, "lower_mark_eV": -14.1, "upper_mark_eV": -2.3}, "Bi 6p": {"electrons_per_atom": 2.2, "centre_eV": null, "lower_mark_eV": null, "upper_mark_eV": -2.3}, "Sb 5s": {"electrons_per_atom": 1.7, "centre_eV": -9.18, "lower_mark_eV": -14.4, "upper_mark_eV": -1.3}, "Sb 5p": {"electrons_per_atom": 2.3, "centre_eV": null, "lower_mark_eV": null, "upper_mark_eV": -2.8}, "S 3p": {"electrons_per_atom": 4.7, "centre_eV": -3.06, "lower_mark_eV": -6.0, "upper_mark_eV": -0.9}}, "states_at_the_fermi_level_per_eV_per_atom": 0.41, "mean_states_per_eV_per_atom_in_ranges_from_the_fermi_level": {"−1.5 to 0 eV": 0.53, "−0.3 to 0 eV": 0.29, "0 to 0.3 eV": 0.47, "0 to 1.5 eV": 0.096}, "shares_at_the_fermi_level_percent": {"S 3p": 67, "Sb 5s": 20, "Ag 4d": 6, "Bi 6p": 1, "Sb 5p": 1, "the rest": 5}, "states_at_the_fermi_level_per_eV_per_atom_of_its_element": {"Ag 4d": 0.17, "Bi 6s": 0.014, "Bi 6p": 0.032, "Sb 5s": 0.59, "Sb 5p": 0.023, "S 3p": 0.48}}, "structure": {"cell": {"a": 7.714, "b": 7.975, "c": 11.218}, "sites": [["Ag", "4e", 0, 0.25, 0.6299], ["Bi", "4a", 0, 0, 0], ["Sb", "4c", 0.25, 0.25, 0.25], ["S", "8h", 0, 0.0162, 0.2523], ["S", "8i", 0.2471, 0.25, 0.4839]], "relaxed_in": "r²SCAN+rVV10", "starting_structure": "a calculated one from the Alexandria database"}, "ground_state": {"method": "r²SCAN+rVV10", "program": "our DFT code", "energy_above_hull_meV_per_atom": 70, "magnetic_order": "none"}, "notes_on_the_results": {"notes": ["Part of Bi 6p lies far down, among the s bands, which pull its lower mark down to −12.8 eV, and can pull its centre too, which comes out at −4.83 eV, so neither is given as a value.", "Part of Sb 5p lies far down, among the s bands, which pull its lower mark down to −13.4 eV, and can pull its centre too, which comes out at −5.84 eV, so neither is given as a value.", "Within 1.5 eV of the Fermi level the density of states, per eV and atom and averaged over about 0.1 eV, is highest (0.82) at −1.15 eV. Unaveraged, it is under 0.002, as in a gap or a very light band, from about +0.32 to +1.42 eV."]}, "run_times": {"this_property": ["Our DFT code, r²SCAN+rVV10 single point with density of states (14 atoms, 7×7×7 k-mesh, 12×12×12 k-mesh for the density of states): 85 s on 16 vCPUs (AMD EPYC)."]}}